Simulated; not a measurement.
{"formula": "Na6MoAs4", "space_group": "P6_3mc", "property": "spin–orbit splittings at the band edges", "method": {"name": "r²SCAN with spin–orbit coupling", "program": "dft", "known_error": "In our tests on 11 semiconductors with no atom heavier than tellurium, r²SCAN's split-off energies were typically 5% under the measured ones (in Carrier and Wei, arXiv:cond-mat/0403409), while its gaps are usually too narrow, and its spin splittings have had only one test against measurement (Sakano et al., arXiv:1205.3005)."}, "notes": ["The bands, and so the gap, were made self-consistent with spin–orbit coupling, with no atom moved.", "Coordinates of k are in the reciprocal axes of the conventional cell."], "caution": "The crystal's structure or ground state is in some doubt; see the notes after the results.", "structure": {"cell": {"a": 9.318, "c": 7.24}, "sites": [["Na", "6c", 0.1479, 0.8521, 0], ["Na", "6c", 0.4699, 0.5301, 0.3213], ["Mo", "2b", "1/3", "2/3", 0.7072], ["As", "2b", "1/3", "2/3", 0.0373], ["As", "6c", 0.1924, 0.8076, 0.6035]], "relaxed_in": "r²SCAN+rVV10", "starting_structure": "a calculated one from the Alexandria database"}, "values": {"r²SCAN_gap_without_the_coupling_eV": 1.03, "r²SCAN_gap_with_the_coupling_eV": 0.99, "valence_top_at": "near k = (0.5, 0, 0.35)", "conduction_bottom_at": "H", "valence_spin_splitting_meV": 0, "conduction_spin_splitting_meV": 0}, "ground_state": {"method": "r²SCAN+rVV10", "program": "dft", "energy_above_hull_meV_per_atom": 0, "magnetic_order": "none"}, "notes_on_the_results": {"notes": ["Without the coupling, neither edge is a threefold level that lies clear of the other bands, so no split-off energy is given.", "Spins at the valence edge: the band's two branches lie within 1 meV of each other. The edge lies 0.127 Å⁻¹ from L, where time reversal makes them meet, and 68 meV higher than the band there. That is more than the splitting, so the edge has been moved by something else, and no linear coefficient describes it.", "Spins at the conduction edge: the band's two branches lie within 1 meV of each other. The edge is a valley away from the k-points at which time reversal makes them meet, so it has no linear coefficient.", "The remaining notes are on the crystal's structure and ground state.", "At its size, the gap in r²SCAN+rVV10 is typically 20 to 40% too narrow, by our tests, and can be under half the real one."]}, "run_times": {"this_property": ["r²SCAN single point, 2 runs (22 atoms): 37 s (36 k-points) and 46 s (80 k-points) on 4 vCPUs (Intel Xeon).", "r²SCAN single point with band energies, 3 runs (22 atoms, 36 k-points): from 12 s (bands at 41 k-points) to 43 s (bands at 44 k-points) on 16 vCPUs, summing to 78 s.", "r²SCAN+SOC single point with band energies (22 atoms, 36 k-points, with a search for the band edges over many further k-points): 1.9 min on 16 vCPUs (Intel Xeon).", "Together these used 57 vCPU-minutes."]}}